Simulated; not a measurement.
{"material": "amorphous Hf₅₁Y₂₈Al₂₁ oxynitride with 47% N", "family": "amorphous high-κ oxides", "design": {"base": "Hf", "second": "Y", "second_percent": 28, "third": "Al", "third_percent": 21, "fourth": null, "fourth_percent": 0, "nitrogen": 47}, "nominal_atomic_percent": {"Al": 8.67, "Hf": 21.07, "N": 27.59, "O": 31.11, "Y": 11.57}, "method": "One cell of this glass, which learned potentials quenched from the melt and DFT then relaxed. One cell's values scatter about the glass's. Springs kept the hot anions from pairing. So fast a quench leaves more disorder than a real glass has, and the composition may really crystallise or unmix. VASP then calculated the cells in r²SCAN+rVV10 at one k-point, without spin. A cell counts as relaxed if no force is over 0.15 eV/Å. A learned potential proposes how the ions follow a strain or a field, and directions in which it slides are pinned. That can leave one cell's modulus a fifth too high. The moduli are Voigt's averages, an upper bound. Neighbours are counted within 1.32 times the cation's usual distance to its three nearest anions, and their means are over the cations. The mean bond length averages each kind of bond's median. The formation energy is from the elements' crystals and molecules, whose runs had their own cutoff and k-meshes, with no correction. The electrons' responses are plain r²SCAN's. The spectrum is of independent electrons on a finer mesh, with the empty bands raised by HSE06's shift. Tauc's line is fitted where α is 30,000 to 200,000 per cm, and no gap is given where it ends well below the cells' lowest transitions. The index is at 633 nm, from ε∞ in a finite field, with that spectrum's dispersion.", "check_against_measurements": {"summary": "Against measurements on dense films and bulk glasses of oxides and oxynitrides, this method's mean error, and its root-mean-square error in a change, were: density 1% low and 5% (45 cases); Young's modulus 18% low and 21% (29 cases); index 1% high and 3% (34 cases); dielectric constant κ 3% low and 37% (76 cases); Tauc gap 13% low and 23% (31 cases, and 1 with no value). Over amorphous materials of all sorts, they were 1% high and 2% for 50 bond lengths, and 1% high and 13% for 53 coordination numbers. No formation energy or thermal conductivity was compared.", "properties": {"density": {"bar": "met", "least_change_taken_as_resolved": "12%"}, "Young's modulus": {"bar": "missed, with an error in a change of 21% (23% among films), against a bar of 11% and 64% for predicting no change", "least_change_taken_as_resolved": "26%"}, "refractive index": {"bar": "missed, with an error in a change of 4.1% among films, against a bar of 3.5% and 19% for predicting no change", "least_change_taken_as_resolved": "7%"}, "dielectric constant κ": {"bar": "missed, with an error in a change of 37% (45% among films), against a bar of 15% and 90% for predicting no change", "least_change_taken_as_resolved": "57%"}, "Tauc gap": {"bar": "missed, with an error in a change of 23%, against a bar of 9% and 39% for predicting no change", "least_change_taken_as_resolved": "26%"}, "mean bond length": {"bar": "missed, with an error in a change of 2.7% among films, against a bar of 2% and 22% for predicting no change", "least_change_taken_as_resolved": "4%"}, "mean coordination number": {"bar": "missed, with an error in a change of 13% (15% among films), against a bar of 10% and 69% for predicting no change", "least_change_taken_as_resolved": "17%"}}}, "atoms_in_the_cell": {"Al": 9, "Hf": 22, "N": 28, "O": 32, "Y": 11}, "density_g_per_cm3": 7.405, "youngs_modulus_gpa": 117.465, "mean_coordination": 5.381, "mean_bond_length_angstrom": 2.137, "formation_energy_ev_per_atom": -2.659, "static_dielectric_constant": 20.908, "refractive_index": 2.301, "tauc_gap_ev": 3.576, "bulk_modulus_gpa": 113.494, "shear_modulus_gpa": 44.243, "electronic_dielectric_constant": 5.01, "hse06_gap_between_levels_at_gamma_ev": 3.435, "failures": [], "structure_from_the_learned_potential": {"cubic_cell_side_angstrom": 11.089, "positions_angstrom": {"Al": [[1.023, 2.565, 7.199], [1.283, 8.878, 0.38], [9.371, 10.44, 2.533], [0.767, 5.235, 7.853], [9.573, 7.945, 7.667], [9.096, 4.86, 3.864], [1.952, 5.813, 0.037], [2.228, 2.907, 0.151], [5.397, 0.126, 6.859]], "Hf": [[8.617, 0.305, 7.495], [9.143, 3.126, 9.127], [1.598, 7.883, 8.888], [3.138, 5.15, 5.91], [3.389, 8.668, 6.383], [7.766, 1.523, 1.405], [10.126, 3.952, 0.951], [5.388, 3.63, 4.432], [10.553, 2.024, 4.307], [0.813, 7.188, 5.366], [6.129, 6.742, 5.479], [3.476, 0.172, 8.96], [3.486, 3.145, 8.695], [10.509, 7.192, 2.362], [4.859, 4.1, 1.189], [7.38, 1.104, 4.577], [6.3, 3.245, 7.484], [2.087, 4.104, 3.045], [1.108, 9.904, 3.213], [10.137, 6.62, 10.444], [3.128, 0.477, 1.245], [6.732, 8.761, 8.069]], "N": [[0.98, 1.578, 5.586], [5.167, 8.166, 1.894], [7.856, 4.402, 8.062], [10.762, 6.654, 7.102], [3.317, 3.458, 4.583], [2.558, 7.594, 10.691], [3.155, 10.678, 3.054], [1.59, 9.127, 5.203], [7.024, 10.688, 6.167], [8.645, 7.442, 9.112], [4.678, 1.676, 7.637], [8.988, 7.431, 1.003], [9.03, 2.266, 0.044], [2.471, 9.587, 8.086], [5.422, 4.934, 2.91], [0.021, 8.667, 10.022], [7.596, 10.748, 3.073], [10.12, 9.03, 3.412], [2.32, 6.904, 6.94], [1.884, 1.324, 8.272], [2.974, 2.594, 1.786], [1.292, 8.182, 2.129], [0.269, 5.718, 0.94], [2.145, 4.072, 7.361], [1.362, 10.703, 0.796], [1.984, 5.872, 4.3], [5.195, 4.93, 6.061], [9.203, 4.813, 10.35]], "O": [[8.798, 4.909, 2.186], [8.462, 2.255, 3.124], [6.071, 2.479, 1.107], [0.91, 5.91, 9.457], [6.94, 7.981, 4.035], [7.927, 10.199, 8.927], [5.301, 7.742, 7.077], [0.526, 2.749, 11.034], [7.668, 5.478, 4.74], [4.399, 7.709, 4.712], [5.198, 10.149, 8.281], [7.936, 7.625, 6.576], [10.208, 6.301, 4.195], [10.721, 3.747, 7.798], [4.228, 10.497, 5.713], [6.337, 8.016, 9.869], [5.407, 1.485, 4.104], [2.97, 5.366, 1.59], [0.197, 3.379, 2.858], [5.189, 4.182, 8.917], [9.764, 3.766, 5.065], [9.102, 10.792, 0.809], [10.745, 0.449, 3.003], [5.924, 5.556, 0.352], [4.132, 10.572, 10.856], [7.628, 1.855, 8.295], [2.826, 4.343, 10.413], [10.193, 1.086, 8.518], [9.255, 0.89, 5.533], [6.956, 2.847, 5.608], [3.369, 1.845, 10.342], [9.846, 9.567, 6.948]], "Y": [[8.516, 9.161, 4.952], [10.803, 0.712, 10.695], [3.223, 1.163, 4.693], [8.341, 9.047, 10.759], [7.111, 5.738, 9.654], [9.075, 5.222, 6.526], [5.41, 9.644, 3.513], [0.786, 10.772, 6.995], [3.298, 7.181, 2.805], [4.57, 8.479, 10.945], [6.89, 6.573, 2.141]]}}, "structure_relaxed_by_dft": {"cubic_cell_side_angstrom": 11.071, "positions_angstrom": {"Al": [[1.021, 2.574, 7.181], [1.26, 8.868, 0.374], [9.356, 10.427, 2.523], [0.781, 5.237, 7.838], [9.57, 7.935, 7.666], [9.084, 4.875, 3.895], [1.942, 5.805, 0.028], [2.212, 2.902, 0.165], [5.408, 0.108, 6.846]], "Hf": [[8.621, 0.303, 7.472], [9.135, 3.106, 9.113], [1.568, 7.878, 8.862], [3.151, 5.162, 5.904], [3.412, 8.658, 6.38], [7.734, 1.504, 1.406], [10.107, 3.917, 0.975], [5.4, 3.632, 4.416], [10.534, 2.031, 4.298], [0.804, 7.208, 5.358], [6.123, 6.728, 5.48], [3.494, 0.159, 8.946], [3.458, 3.118, 8.692], [10.463, 7.142, 2.357], [4.818, 4.101, 1.181], [7.383, 1.106, 4.58], [6.274, 3.234, 7.464], [2.077, 4.115, 3.053], [1.098, 9.903, 3.186], [10.105, 6.586, 10.421], [3.131, 0.485, 1.228], [6.747, 8.716, 8.061]], "N": [[0.991, 1.587, 5.564], [5.136, 8.172, 1.895], [7.839, 4.378, 8.063], [10.766, 6.659, 7.117], [3.329, 3.478, 4.574], [2.525, 7.587, 10.67], [3.167, 10.661, 3.043], [1.607, 9.133, 5.183], [7.03, 10.658, 6.14], [8.608, 7.406, 9.077], [4.691, 1.653, 7.623], [8.962, 7.414, 0.98], [9.014, 2.256, 0.054], [2.465, 9.578, 8.073], [5.42, 4.933, 2.897], [11.058, 8.679, 9.999], [7.577, 10.741, 3.053], [10.109, 9.011, 3.389], [2.31, 6.911, 6.925], [1.914, 1.345, 8.25], [2.974, 2.6, 1.793], [1.261, 8.162, 2.12], [0.27, 5.694, 0.94], [2.154, 4.073, 7.345], [1.366, 10.689, 0.802], [1.953, 5.874, 4.291], [5.214, 4.908, 6.069], [9.172, 4.788, 10.339]], "O": [[8.843, 4.976, 2.213], [8.445, 2.274, 3.104], [6.038, 2.467, 1.107], [0.906, 5.896, 9.45], [6.92, 7.96, 4.018], [7.929, 10.172, 8.892], [5.289, 7.711, 7.086], [0.515, 2.736, 11.028], [7.643, 5.455, 4.75], [4.38, 7.659, 4.72], [5.188, 10.104, 8.253], [7.925, 7.598, 6.56], [10.162, 6.334, 4.245], [10.704, 3.75, 7.789], [4.249, 10.468, 5.688], [6.342, 8.019, 9.881], [5.409, 1.485, 4.105], [2.962, 5.372, 1.591], [0.199, 3.372, 2.848], [5.165, 4.151, 8.909], [9.767, 3.765, 5.065], [9.077, 10.784, 0.804], [10.726, 0.457, 2.989], [5.855, 5.578, 0.342], [4.145, 10.543, 10.842], [7.636, 1.842, 8.261], [2.824, 4.332, 10.407], [10.218, 1.071, 8.48], [9.256, 0.893, 5.521], [6.97, 2.845, 5.597], [3.333, 1.819, 10.34], [9.841, 9.537, 6.922]], "Y": [[8.508, 9.12, 4.934], [10.786, 0.685, 10.675], [3.232, 1.173, 4.689], [8.329, 9.042, 10.736], [7.086, 5.711, 9.65], [9.06, 5.22, 6.547], [5.399, 9.659, 3.507], [0.79, 10.769, 6.982], [3.269, 7.191, 2.804], [4.557, 8.438, 10.92], [6.864, 6.577, 2.127]]}}, "run_times": ["melt and quench on the learned potential PET-MAD-S 1.6 (with VASP's single points, to correct its pressure), 6 runs (97 to 104 atoms): 4,486 to 7,987 s each on 4 vCPUs (AMD EPYC, Intel Xeon).", "r²SCAN+rVV10 relaxation in VASP, 6 runs (97 to 104 atoms): 503 to 1,116 s each on 16 vCPUs (AMD EPYC, Intel Xeon).", "r²SCAN response to a field in VASP, 4 runs (97 to 104 atoms): 1,962 to 3,185 s each on 16 vCPUs (AMD EPYC).", "r²SCAN+rVV10 force constants in VASP, 4 runs (97 to 104 atoms): 568 to 952 s each on 16 vCPUs (AMD EPYC, Intel Xeon).", "r²SCAN+rVV10 elastic constants in VASP, 6 runs (97 to 104 atoms): 1,015 to 1,840 s each on 16 vCPUs (AMD EPYC).", "HSE06 levels in VASP, 4 runs (97 to 104 atoms): 354 to 418 s each on 16 vCPUs (AMD EPYC, Intel Xeon).", "r²SCAN optical spectrum in VASP, 4 runs (97 to 104 atoms): 708 to 1,013 s each on 16 vCPUs (AMD EPYC, Intel Xeon)."]}